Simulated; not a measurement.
{"formula": "C16H15ClN4O2", "space_group": "P-1", "property": "electric field gradients and quadrupole couplings", "method": {"name": "r²SCAN+rVV10", "program": "dft", "known_error": "In our tests on 74 crystals, 83 quadrupole couplings of various elements lay typically 10% from the measured ones, and within 25% four times in five, though small ones can be far off."}, "notes": ["The gradients are for atoms at rest. Vzz is the tensor's principal value of largest size. A coupling is the size of eQVzz/h, for the isotope's tabulated quadrupole moment Q (Stone, IAEA, INDC(NDS)-0833, 2021). A site's number counts its element's sites in the structure's order.", "Our tests had no ²H, and no ¹⁴N in a molecule. Where water or a CH₃, NH₃ or NH₄ group turns, a measured coupling is an average, and can be far smaller.", "The remaining notes are on the crystal's structure and ground state.", "In a crystal of molecules, the gap in r²SCAN+rVV10 was typically 35 to 45% narrower than by G₀W₀ in our tests."], "caution": "Some of these results are doubtful; see the notes after them.", "structure": {"cell": {"a": 7.937, "b": 8.171, "c": 12.249, "alpha": 79.89, "beta": 79.23, "gamma": 67.27}, "sites": [["C", "2i", 0.0168, 0.2268, 0.2444], ["C", "2i", 0.0142, 0.3936, 0.2088], ["C", "2i", 0.0161, 0.7674, 0.1119], ["C", "2i", 0.0712, 1.0083, 0.6378], ["C", "2i", 0.0944, 0.8269, 0.6591], ["C", "2i", 0.1279, 0.4312, 0.1099], ["C", "2i", 0.1813, 0.0649, 0.5504], ["C", "2i", 0.2257, 0.7079, 0.5877], ["C", "2i", 0.2604, 0.5778, 0.978], ["C", "2i", 0.3125, 0.9474, 0.4801], ["C", "2i", 0.3319, 0.7681, 0.4994], ["C", "2i", 0.3264, 0.3983, 0.9642], ["C", "2i", 0.3221, 0.7032, 0.9039], ["C", "2i", 0.4709, 0.2566, 0.2616], ["C", "2i", 0.4679, 0.5589, 0.1971], ["C", "2i", 0.4743, 0.8598, 0.1341], ["H", "2i", 0.0336, 0.8957, 0.311], ["H", "2i", -0.0551, 0.7455, 0.1946], ["H", "2i", 0.0735, 0.4956, 0.7447], ["H", "2i", 0.1012, 0.8426, 0.1161], ["H", "2i", 0.1081, 0.1214, 0.1944], ["H", "2i", 0.0835, 0.1567, 0.9457], ["H", "2i", 0.2449, 0.5675, 0.6011], ["H", "2i", 0.3972, 0.9947, 0.4123], ["H", "2i", 0.3691, 0.3335, 0.3238], ["H", "2i", 0.3793, 0.9357, 0.0735], ["H", "2i", 0.4302, 0.6755, 0.4438], ["H", "2i", 0.4107, 0.0942, 0.8808], ["H", "2i", 0.4094, 0.1941, 0.2172], ["H", "2i", 0.4154, 0.8468, 0.6995], ["H", "2i", 0.4038, 0.8782, 0.2187], ["O", "2i", 0.271, 0.8645, 0.9088], ["O", "2i", 0.3434, 0.6178, 0.272], ["N", "2i", 0.1325, 0.5969, 0.072], ["N", "2i", 0.2469, 0.3069, 0.0444], ["N", "2i", 0.4569, 0.3307, 0.8771], ["N", "2i", 0.4581, 0.6224, 0.8179], ["Cl", "2i", 0.1538, 0.2896, 0.5296]], "relaxed_in": "r²SCAN+rVV10", "starting_structure": "a measured one from the Crystallography Open Database"}, "values": {"sites": {"C1": {"Vzz_1e21_V_per_m2": 2.99, "asymmetry": 0.33}, "C2": {"Vzz_1e21_V_per_m2": 2.07, "asymmetry": 0.72}, "C3": {"Vzz_1e21_V_per_m2": 3.92, "asymmetry": 0.11}, "C4": {"Vzz_1e21_V_per_m2": 2.53, "asymmetry": 0.11}, "C5": {"Vzz_1e21_V_per_m2": 2.73, "asymmetry": 0.25}, "C6": {"Vzz_1e21_V_per_m2": -2.04, "asymmetry": 0.13}, "C7": {"Vzz_1e21_V_per_m2": -3.62, "asymmetry": 0.68}, "C8": {"Vzz_1e21_V_per_m2": 2.58, "asymmetry": 0.19}, "C9": {"Vzz_1e21_V_per_m2": 2.08, "asymmetry": 0.24}, "C10": {"Vzz_1e21_V_per_m2": 2.39, "asymmetry": 0.27}, "C11": {"Vzz_1e21_V_per_m2": 3.16, "asymmetry": 0.11}, "C12": {"Vzz_1e21_V_per_m2": -1.85, "asymmetry": 0.41}, "C13": {"Vzz_1e21_V_per_m2": -2.5, "asymmetry": 0.98}, "C14": {"Vzz_1e21_V_per_m2": 3.89, "asymmetry": 0.18}, "C15": {"Vzz_1e21_V_per_m2": -1.82, "asymmetry": 0.93}, "C16": {"Vzz_1e21_V_per_m2": 3.96, "asymmetry": 0.05}, "H1": {"Vzz_1e21_V_per_m2": 2.81, "asymmetry": 0.08, "isotope": "2H", "quadrupole_coupling_size_MHz": 0.194, "highest_NQR_line_MHz": 0.15}, "H2": {"Vzz_1e21_V_per_m2": 2.83, "asymmetry": 0.09, "isotope": "2H", "quadrupole_coupling_size_MHz": 0.196, "highest_NQR_line_MHz": 0.151}, "H3": {"Vzz_1e21_V_per_m2": 2.89, "asymmetry": 0.09, "isotope": "2H", "quadrupole_coupling_size_MHz": 0.2, "highest_NQR_line_MHz": 0.154}, "H4": {"Vzz_1e21_V_per_m2": 2.81, "asymmetry": 0.09, "isotope": "2H", "quadrupole_coupling_size_MHz": 0.194, "highest_NQR_line_MHz": 0.15}, "H5": {"Vzz_1e21_V_per_m2": 2.81, "asymmetry": 0.06, "isotope": "2H", "quadrupole_coupling_size_MHz": 0.194, "highest_NQR_line_MHz": 0.149}, "H6": {"Vzz_1e21_V_per_m2": 2.73, "asymmetry": 0.06, "isotope": "2H", "quadrupole_coupling_size_MHz": 0.189, "highest_NQR_line_MHz": 0.144}, "H7": {"Vzz_1e21_V_per_m2": 2.9, "asymmetry": 0.07, "isotope": "2H", "quadrupole_coupling_size_MHz": 0.201, "highest_NQR_line_MHz": 0.154}, "H8": {"Vzz_1e21_V_per_m2": 2.92, "asymmetry": 0.07, "isotope": "2H", "quadrupole_coupling_size_MHz": 0.202, "highest_NQR_line_MHz": 0.155}, "H9": {"Vzz_1e21_V_per_m2": 2.77, "asymmetry": 0.06, "isotope": "2H", "quadrupole_coupling_size_MHz": 0.192, "highest_NQR_line_MHz": 0.147}, "H10": {"Vzz_1e21_V_per_m2": 2.69, "asymmetry": 0.05, "isotope": "2H", "quadrupole_coupling_size_MHz": 0.186, "highest_NQR_line_MHz": 0.142}, "H11": {"Vzz_1e21_V_per_m2": 2.89, "asymmetry": 0.07, "isotope": "2H", "quadrupole_coupling_size_MHz": 0.2, "highest_NQR_line_MHz": 0.154}, "H12": {"Vzz_1e21_V_per_m2": 2.7, "asymmetry": 0.08, "isotope": "2H", "quadrupole_coupling_size_MHz": 0.186, "highest_NQR_line_MHz": 0.143}, "H13": {"Vzz_1e21_V_per_m2": 2.76, "asymmetry": 0.08, "isotope": "2H", "quadrupole_coupling_size_MHz": 0.191, "highest_NQR_line_MHz": 0.147}, "H14": {"Vzz_1e21_V_per_m2": 2.77, "asymmetry": 0.09, "isotope": "2H", "quadrupole_coupling_size_MHz": 0.192, "highest_NQR_line_MHz": 0.148}, "H15": {"Vzz_1e21_V_per_m2": 2.79, "asymmetry": 0.07, "isotope": "2H", "quadrupole_coupling_size_MHz": 0.193, "highest_NQR_line_MHz": 0.148}, "O1": {"Vzz_1e21_V_per_m2": -14.8, "asymmetry": 0.29, "isotope": "17O", "quadrupole_coupling_size_MHz": 9.14, "highest_NQR_line_MHz": 2.7}, "O2": {"Vzz_1e21_V_per_m2": -13.6, "asymmetry": 0.48, "isotope": "17O", "quadrupole_coupling_size_MHz": 8.41, "highest_NQR_line_MHz": 2.42}, "N1": {"Vzz_1e21_V_per_m2": -5.63, "asymmetry": 0.06, "isotope": "14N", "quadrupole_coupling_size_MHz": 2.78, "highest_NQR_line_MHz": 2.13}, "N2": {"Vzz_1e21_V_per_m2": -7.06, "asymmetry": 0.5, "isotope": "14N", "quadrupole_coupling_size_MHz": 3.49, "highest_NQR_line_MHz": 3.06}, "N3": {"Vzz_1e21_V_per_m2": -8.26, "asymmetry": 0.07, "isotope": "14N", "quadrupole_coupling_size_MHz": 4.08, "highest_NQR_line_MHz": 3.13}, "N4": {"Vzz_1e21_V_per_m2": -7.59, "asymmetry": 0.17, "isotope": "14N", "quadrupole_coupling_size_MHz": 3.75, "highest_NQR_line_MHz": 2.97}, "Cl": {"Vzz_1e21_V_per_m2": 34.6, "asymmetry": 0.13, "Vzz_axis": "towards a neighbouring C", "isotope": "35Cl", "quadrupole_coupling_size_MHz": 68.4, "highest_NQR_line_MHz": 34.3}}}, "ground_state": {"method": "r²SCAN+rVV10", "program": "dft", "energy_above_hull_meV_per_atom": 222, "magnetic_order": "none"}, "notes_on_the_results": {"notes": ["By Löwdin's projections, Cl's p orbital along the axis of Vzz holds 1.28 electrons, and the two across it 1.94 each on average. These counts move charge from anions to cations, so they compare only between sites with like neighbours, and to about 0.03 electron. In our tests such counts followed large changes of a gradient, but not always those of about 10%.", "Where the asymmetry is near 1, Vzz's sign and axis say little.", "The remaining notes are on the crystal's structure and ground state.", "Its volume ends 7% smaller than in the measured structure from which it began. The calculation leaves out thermal and zero-point expansion."]}, "run_times": {"this_property": ["r²SCAN+rVV10 single point with electric field gradients (76 atoms, 60 k-points): 43 s on 16 vCPUs (Intel Xeon).", "r²SCAN+rVV10 single point (76 atoms, 60 k-points): 95 s on 16 vCPUs (Intel Xeon).", "Together these used 37 vCPU-minutes."]}}